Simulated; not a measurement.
{"formula": "Ni15Cu4Ga", "space_group": "P4/mmm", "property": "relaxed structure and formation energy", "method": {"name": "r²SCAN", "program": "dft", "known_error": "On magnetic metals in our tests, it missed measured formation enthalpies by 0.08 eV per atom and volumes by 2% on average. Its competing phases and elements may have used any of our builds. Put on one zero, their energies agreed within 0.13 meV per atom in nine of ten, but about one magnetic run in fifty ended in another state."}, "notes": ["A learned potential took the relaxation's first steps, and DFT finished it. No distortion of lower symmetry was looked for, except any that an order of spins or orbitals brings, so the crystal may be unstable against one.", "The hull is built from a list of measured and predicted phases of these elements, in the same method. Most of those were relaxed by a learned potential and then loosely by DFT, which in a few left the potential's cell as it was.", "In our tests the cohesive energies of 22 transition metals missed by 0.4 eV per atom on average, and a compound carries its elements' errors in proportion.", "The states at the Fermi level are averaged over about 0.1 eV.", "A label such as Ni1 counts that element's sites, in the structure's order.", "The formation energy is relative to ferromagnetic fcc Ni, fcc Cu and α-Ga.", "Our list of phases has no other structure of this formula, so none was compared.", "The relaxed crystal is itself among the listed phases, one from the Materials Project.", "r²SCAN can give a metal moments that are too large, or that the real one lacks, and can choose the wrong order."], "values": {"formation_energy_eV_per_atom": -0.008, "energy_above_hull_meV_per_atom": 47, "cohesive_energy_eV_per_atom": 4.42, "band_gap_eV": 0.0, "states_at_fermi_level_per_eV_per_atom": 0.76, "unenhanced_sommerfeld_coefficient_mJ_per_K2_per_mol_of_atoms": 1.79, "density_g_per_cm3": 9.28, "volume_Å3_per_atom": 10.77, "magnetic_order": "ferromagnetic", "kind_of_order_is_decided_in_this_method": true, "net_moment_μB_per_formula_unit": 7.9, "dimensions_of_bonding": 3, "is_polar": false, "nearest_neighbours_Å": {"Ni–Cu": 2.47, "Ni–Ni": 2.47, "Ni–Ga": 2.48}, "neighbours": {"Ni1": "4 Ga at 2.48 Å and 8 Ni at 2.50 Å [cuboctahedron]", "Ni2, Ni3, Ni4 and Ni6": "8 Ni at 2.47 to 2.48 Å and 4 Cu at 2.47 to 2.48 Å [cuboctahedron]", "Ni5": "8 Ni (2 at 2.47, 4 at 2.48 and 2 at 2.50 Å), 2 Cu at 2.48 Å and 2 Ga at 2.50 Å [cuboctahedron]", "Cu1 and Cu2": "12 Ni at 2.47 to 2.48 Å [cuboctahedron]", "Ga": "12 Ni (4 at 2.48 and 8 at 2.50 Å) [cuboctahedron]"}, "shortest_distances_of_other_pairs_Å": {"Cu–Cu": 3.48, "Ga–Ga": 3.51, "Cu–Ga": 3.53}, "lowest_mixture_of_other_formulas": [{"formula": "Ni", "share_of_atoms": 0.6}, {"formula": "Ni3Ga", "space_group": "Pm-3m", "share_of_atoms": 0.2, "formation_energy_eV_per_atom": -0.278, "structure_is_from": "the Materials Project"}, {"formula": "Cu", "share_of_atoms": 0.2}], "energy_above_that_mixture_meV_per_atom": 47}, "structure": {"cell": {"a": 3.509, "c": 17.503}, "sites": [["Ni", "1a", 0, 0, 0], ["Ni", "2e", 0, 0.5, 0.5], ["Ni", "2g", 0, 0, 0.2013], ["Ni", "2g", 0, 0, 0.4006], ["Ni", "4i", 0, 0.5, 0.1018], ["Ni", "4i", 0, 0.5, 0.3009], ["Cu", "2h", 0.5, 0.5, 0.2015], ["Cu", "2h", 0.5, 0.5, 0.4003], ["Ga", "1c", 0.5, 0.5, 0]], "relaxed_in": "r²SCAN", "before_relaxation": {"source": "a calculated one from the Materials Project", "space_group": "P4/mmm", "cell": {"a": 3.544, "c": 17.673}, "sites": [["Ni", "1a", 0, 0, 0], ["Ni", "2e", 0, 0.5, 0.5], ["Ni", "2g", 0, 0, 0.2001], ["Ni", "2g", 0, 0, 0.4001], ["Ni", "4i", 0, 0.5, 0.1005], ["Ni", "4i", 0, 0.5, 0.3], ["Cu", "2h", 0.5, 0.5, 0.2001], ["Cu", "2h", 0.5, 0.5, 0.4001], ["Ga", "1c", 0.5, 0.5, 0]]}}, "run_times": {"relaxation_and_ground_state": ["The learned potential PET-OMat, first guess at the structure, which DFT may not use (20 atoms): 10 s on 4 vCPUs (AMD EPYC).", "r²SCAN single point (20 atoms, 50 k-points, spin-polarised): 28 s on 4 vCPUs (Intel Xeon 6975P-C).", "r²SCAN single point (20 atoms, 968 k-points, spin-polarised): 5 s on one H100 GPU.", "r²SCAN relaxation (20 atoms, 256 k-points, spin-polarised, 5 steps): 5 s on one H100 GPU.", "r²SCAN single point, 22 runs (20 atoms, light settings): from 25 s (144 k-points) to 3.1 min (144 k-points, spin-polarised) on 4 vCPUs (Intel Xeon), summing to 25 min.", "r²SCAN single point, 3 runs (spin-polarised): from 17 s (20 atoms, 144 k-points, light settings) to 3.2 min (40 atoms, 81 k-points, light settings) on 16 vCPUs (Intel Xeon), summing to 5.8 min.", "r²SCAN single point, with its SCF unconverged, 14 runs (40 atoms, spin-polarised, light settings): from 3.6 min (81 k-points) to 16 min (72 k-points) on 16 vCPUs, summing to 2.3 h.", "r²SCAN single point, 17 runs (40 atoms, spin-polarised, light settings): from 16 min (81 k-points) to 58 min (72 k-points) on 32 vCPUs, summing to 9.6 h.", "r²SCAN single point, 5 runs (40 atoms, spin-polarised, light settings): from 4.3 min (81 k-points) to 9.2 min (72 k-points) on 16 vCPUs (Intel Xeon), summing to 35 min.", "r²SCAN relaxation (20 atoms, 256 k-points, spin-polarised, 6 steps): 67 s on 16 vCPUs (Intel Xeon).", "r²SCAN single point with band energies (20 atoms, 968 k-points, bands at 130 k-points, spin-polarised): 4.9 min on 4 vCPUs (Intel Xeon Platinum 8375C).", "Together these used 358 vCPU-hours and 9 s of an H100."]}}